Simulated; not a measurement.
{"formula": "LaZnInSe3", "space_group": "Pnma", "property": "Bader charges", "method": {"name": "r²SCAN+rVV10, with Bader's analysis of the density", "program": "our DFT code", "known_error": "In our tests on over 100 crystals, our DFT code's and VASP's mean charges of an element differed by 0.01 e in the median, and by about 0.3 e at most, in perchlorates, where our DFT code's match a calculation with all the electrons."}, "notes": ["Sites are numbered by element in the order of the structure's list, and are given only where an element's atoms differ by 0.05 e or more.", "A Bader charge is not an oxidation state: in a salt it's usually smaller, and in an alloy it also counts how the atoms share the space.", "Our own script averages the atoms' charges, and gives any maximum of the density on a bond between two like atoms of a non-metal or metalloid to those atoms.", "The remaining notes are on the crystal's structure and ground state.", "The gap in r²SCAN+rVV10 is typically 20 to 30% too narrow, by our tests."], "structure": {"cell": {"a": 11.808, "b": 4.336, "c": 12.389}, "sites": [["La", "4c", 0.0182, 0.25, 0.1771], ["Zn", "4c", 0.2512, 0.25, 0.8007], ["In", "4c", 0.1655, 0.25, 0.5085], ["Se", "4c", 0.1079, 0.25, 0.9414], ["Se", "4c", 0.2814, 0.25, 0.1993], ["Se", "4c", 0.4516, 0.25, 0.8478]], "relaxed_in": "r²SCAN+rVV10", "starting_structure": "a calculated one from the Open Quantum Materials Database"}, "values": {"mean_charges_e": {"La": 1.85, "Zn": 0.75, "In": 0.65, "Se": -1.08}, "charges_of_unlike_sites_e": {"Se1": -1.12, "Se2": -1.05, "Se3": -1.08}, "mean_basin_volumes_Å3": {"La": 22.1, "Zn": 13.9, "In": 27.5, "Se": 31.7}}, "ground_state": {"method": "r²SCAN+rVV10", "program": "our DFT code", "energy_above_hull_meV_per_atom": 84, "magnetic_order": "none"}, "run_times": {"this_property": ["Our DFT code, r²SCAN+rVV10 single point with Bader charges (24 atoms, 84 k-points): 19 s on 16 vCPUs (AMD EPYC)."]}}